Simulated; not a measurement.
{"formula": "Ba3FeO5", "space_group": "Pnma", "property": "magnetic ground state among collinear orders", "method": {"name": "r²SCAN", "program": "dft", "known_error": "On insulators without a U in our tests, it told rightly whether a magnet has a net moment or is an antiferromagnet in 124 of 135, missed measured ordered moments by 0.4 μB on average, and gave an order to 9 of 22 that really have none. Its competing phases and elements may have used any of our builds. Put on one zero, their energies agreed within 0.13 meV per atom in nine of ten, but about one magnetic run in fifty ended in another state."}, "notes": ["The moments are spins alone, and a site's is that within a sphere whose radius is about 0.4 of its atom's shortest bond.", "A label such as O1 counts that element's sites, in the structure's order.", "A real form can lie above another if it is made at high pressure or temperature. DFT can also misrank two forms, as r²SCAN puts rutile above anatase, and hcp Co above bcc."], "caution": "Some of these results are doubtful; see the notes after them.", "values": {"magnetic_order": "antiferromagnetic", "kind_of_order_is_decided_in_this_method": true, "net_moment_μB_per_formula_unit": 0.0, "site_moments_μB": {"Fe": [2.78, -2.78], "O1": [0.17, -0.17], "O2": [0.18, -0.18], "O4": [0.15, -0.15]}, "list_of_orders": [{"order": "spins opposed in half of the Fe–Fe pairs at 5.27 Å and all at 5.42 Å", "energy_meV_per_magnetic_atom": -4.9}, {"order": "the ground state's order (spins opposed in none of the Fe–Fe pairs at 5.27 Å and all at 5.42 Å)", "energy_meV_per_magnetic_atom": -4.7}, {"order": "spins opposed in all of the Fe–Fe pairs at 5.27 Å and all at 5.42 Å", "energy_meV_per_magnetic_atom": -4.6}, {"order": "spins opposed in all of the Fe–Fe pairs at 5.27 Å and half at 5.42 Å", "energy_meV_per_magnetic_atom": -1.8}, {"order": "parallel spins", "energy_meV_per_magnetic_atom": 0}]}, "structure": {"cell": {"a": 10.427, "b": 8.329, "c": 7.258}, "sites": [["Ba", "4c", 0.0273, 0.25, 0.1233], ["Ba", "8d", 0.1824, 0.0262, 0.5759], ["Fe", "4c", 0.4072, 0.25, 0.8011], ["O", "4c", 0.0033, 0.25, 0.4984], ["O", "4c", 0.2351, 0.25, 0.838], ["O", "4c", 0.2824, 0.25, 0.3362], ["O", "8d", 0.0645, 0.5552, 0.2147]], "relaxed_in": "r²SCAN", "starting_structure": "a measured one from the Crystallography Open Database"}, "ground_state": {"method": "r²SCAN", "program": "dft", "energy_above_hull_meV_per_atom": 14}, "notes_on_the_results": {"notes": ["By their coarse meshes of k-points, the list's energies can be several meV off.", "The crystal lies 14 meV per atom above another structure of this formula, one from our own calculations in space group I422.", "Spins are parallel out to 5.27 Å, and opposed in all of the Fe–Fe pairs at 5.42 Å and in all at 6.34 Å. The spins form alternating (010) layers, 4.2 Å apart.", "This is the lowest state found from 18 collinear starts. The list's distances and energies, per Fe, are from rougher runs with fewer k-points, on the structure relaxed from parallel spins. With the full k-points, and relaxed only where that promised a gain, this state lies 4.7 meV per Fe below parallel spins. Relaxing this order promised next to no gain, so its structure is the one to which the parallel start relaxed. The order that is lowest in the list has no final run to set against this one, so the pattern of the opposed spins is in doubt. The list leaves out further states, from −1.3 up.", "Without a U, the gap in r²SCAN of a compound with moments on an open d shell can be several times too narrow."]}}